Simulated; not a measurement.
{"formula": "YbRh3C", "space_group": "Pm-3m", "property": "a calculation that gave no result", "of": {"calculation": "a calculation of field gradients", "settings": {"element": "Rh", "spin_orbit": false}}, "method": {"name": "a calculation of field gradients, for the crystal as relaxed in r²SCAN", "program": "dft"}, "notes": ["The remaining notes are on the crystal's structure and ground state.", "r²SCAN binds trivalent Yb too weakly, by about 0.6 eV for each Yb atom beyond its usual error, and divalent YbCl₂ by 0.4, in our tests against measurement. It also puts Yb's filled 4f levels too high, which narrows the gap of a compound of divalent Yb or closes it.", "r²SCAN can give a metal moments that are too large, or that the real one lacks, and can choose the wrong order."], "caution": "The crystal's structure or ground state is in some doubt; see the notes after the results.", "structure": {"cell": {"a": 4.132}, "sites": [["Yb", "1a", 0, 0, 0], ["Rh", "3c", 0, 0.5, 0.5], ["C", "1b", 0.5, 0.5, 0.5]], "relaxed_in": "r²SCAN", "starting_structure": "a calculated one from the Materials Project"}, "ground_state": {"method": "r²SCAN", "program": "dft", "energy_above_hull_meV_per_atom": 0, "magnetic_order": "antiferromagnetic", "kind_of_order_is_decided_in_this_method": false}, "notes_on_the_results": {"notes": ["The electrons settled in another state when they were calculated again.", "The remaining notes are on the crystal's structure and ground state.", "The magnetic order is undecided, since the states that were compared may fill their orbitals differently."]}, "run_times": {"this_calculation": ["r²SCAN single point with electric field gradients (10 atoms, 1,296 k-points, spin-polarised): 5.1 min on 16 vCPUs (AMD EPYC)."]}}